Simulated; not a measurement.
{"formula": "La4Sb3Te", "space_group": "I4/mmm", "property": "plasma frequency and Fermi velocity", "method": {"name": "r²SCAN+rVV10", "program": "The DFT code and BoltzTraP2 26.3.1", "known_error": "In our tests on 28 metals, its plasma frequencies missed the measured ones by 13% in the median and were mostly too high, most of all in the magnets Fe and FeSn, at 1.7 and 2.6 times the measured."}, "notes": ["BoltzTraP2 interpolated the bands from 84 irreducible k-points. The sums over the Fermi surface are at 300 K, without spin–orbit coupling. The plasma frequency is Drude's, unscreened. All electrons are taken to have one mean free path λ, which isn't calculated. Correlations that make electrons heavier are left out."], "structure": {"cell": {"a": 6.511, "c": 13.018}, "sites": [["La", "4c", 0, 0.5, 0], ["La", "4e", 0, 0, 0.2466], ["Sb", "2a", 0, 0, 0], ["Sb", "4d", 0, 0.5, 0.25], ["Te", "2b", 0, 0, 0.5]], "relaxed_in": "r²SCAN+rVV10", "starting_structure": "a calculated one from the Alexandria database"}, "values": {"plasma_frequency_eV": 3.05, "rms_fermi_velocity_1e5_m_per_s": 6.61, "resistivity_times_mean_free_path_1e-16_ohm_m2": 35.1, "lowest_plasma_frequency_eV": 2.89, "highest_plasma_frequency_eV": 3.12, "resistivity_times_mean_free_path_along_best_axis_1e-16_ohm_m2": 33.5, "resistivity_times_mean_free_path_along_worst_axis_1e-16_ohm_m2": 39.0}, "ground_state": {"method": "r²SCAN+rVV10", "program": "dft", "energy_above_hull_meV_per_atom": 0, "magnetic_order": "none"}, "notes_on_the_results": {"notes": ["The plasma frequency is 3.12 eV in the ab plane and 2.89 along c, with a root mean square of 3.05. On their own k-mesh, these sums have 0.28 states per eV and atom at the Fermi level.", "The resistivity times λ is 33.5 × 10⁻¹⁶ Ω m² in the ab plane and 39.0 along c, with a harmonic mean of 35.1."]}, "run_times": {"this_property": ["r²SCAN+rVV10 single point with band energies (8 atoms, 200 k-points, bands at 30 k-points): 17 s on 4 vCPUs (AMD EPYC).", "r²SCAN+rVV10 single point with band energies, 2 runs (8 atoms, 200 k-points): 11 s (bands at 84 k-points) and 25 s (bands at 320 k-points) on 16 vCPUs (AMD EPYC).", "BoltzTraP2, band interpolation and Boltzmann transport, 2 runs (8 atoms, 4 bands): 5 s (30 irreducible k-points) and 5 s (84 irreducible k-points) on 4 vCPUs (AMD EPYC).", "Together these used 11 vCPU-minutes."]}}